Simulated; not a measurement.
{"formula": "K3Tl2Br5", "space_group": "C2/m", "property": "orbital make-up of the electronic states", "method": {"name": "r²SCAN+rVV10, with Löwdin's projections of the states", "program": "our DFT code", "known_error": "In our tests on 61 crystals, our DFT code and VASP agreed within 0.05 eV on a centre and 1 point on a share nine times in ten, but another choice of orbitals often changes a share by 10 to 60% of itself, and typically moves a centre by 0.1 eV, or by 0.3 for an early metal's d and 0.7 for a metal's p."}, "notes": ["Our DFT code projects the states on free atoms' orbitals, made orthogonal by Löwdin's method, and our own script averages over energy, so counts and shares are approximate.", "A shell's centre is the mean energy of the middle 80% of its filled states, over all its element's atoms, and its marks are the means around their 10% and 90% points. Its count includes its share of the bonds, so a formally empty shell has one too.", "Energies are from the valence-band top, and states are counted down to −17 eV. A shell may have gaps between its marks, so its centre is a mean and needn't be a level. Weight in a distant band can pull a mark far out, and the centre too.", "The shares of the highest filled and the lowest empty state are means over any states that are degenerate with them. Those within 0.3 eV can differ, since a flatter band nearby can outweigh that state.", "The rest of the states lies in shells that aren't named, such as most elements' outer s, or in no orbital, as between the atoms. Most metals' empty p shells aren't projected on, so their neighbours' counts and shares take in part of that weight.", "These states are calculated without spin–orbit coupling, which would split Br 4p and Tl 6p.", "The remaining notes are on the crystal's structure and ground state.", "Without spin–orbit coupling, the gap in r²SCAN+rVV10 of a halide of Tl or Pb is typically about 10% too narrow.", "With spin–orbit coupling a gap in r²SCAN+rVV10 is usually too narrow, so it needn't be nearer the real one than the gap without."], "structure": {"cell": {"a": 16.847, "b": 4.384, "c": 12.073, "beta": 126.97}, "sites": [["K", "2a", 0, 0, 0], ["K", "4i", 0.3887, 0, 0.6275], ["Tl", "4i", 0.1708, 0, 0.7703], ["Br", "2d", 0, 0.5, 0.5], ["Br", "4i", 0.2089, 0, 0.3005], ["Br", "4i", 0.3952, 0, 0.0795]], "relaxed_in": "r²SCAN+rVV10", "starting_structure": "a calculated one from the Alexandria database"}, "values": {"filled_shells": {"K 3p": {"electrons_per_atom": 6.0, "centre_eV": -12.25, "lower_mark_eV": -12.6, "upper_mark_eV": -12.1}, "Tl 6s": {"electrons_per_atom": 2.0, "centre_eV": -3.28, "lower_mark_eV": -4.2, "upper_mark_eV": -0.2}, "Tl 6p": {"electrons_per_atom": 0.8, "centre_eV": null, "lower_mark_eV": null, "upper_mark_eV": -1.0}, "Br 4p": {"electrons_per_atom": 5.6, "centre_eV": -1.14, "lower_mark_eV": -2.0, "upper_mark_eV": -0.4}}, "shares_within_0.3_eV_of_the_valence_band_top_percent": {"Br 4p": 76, "Tl 6s": 22, "the rest": 2}, "shares_within_0.3_eV_of_the_conduction_band_bottom_percent": {"Tl 6p": 67, "Br 4p": 8, "the rest": 24}, "shares_of_the_highest_filled_state_percent": {"Br 4p": 74, "Tl 6s": 24, "the rest": 1}, "shares_of_the_lowest_empty_state_percent": {"Tl 6p": 61, "Br 4p": 3, "Tl 6s": 1, "the rest": 36}}, "ground_state": {"method": "r²SCAN+rVV10", "program": "our DFT code", "energy_above_hull_meV_per_atom": 72, "magnetic_order": "none"}, "notes_on_the_results": {"notes": ["Part of Tl 6p lies far down, among the s bands, which pull its lower mark down to −13.5 eV, and can pull its centre too, which comes out at −3.21 eV, so neither is given as a value.", "The highest energy at which K 3p holds most of the states is −11.97 eV, and the next band begins 2.20 eV above that."]}, "run_times": {"this_property": ["Our DFT code, r²SCAN+rVV10 single point with density of states (10 atoms, 6×6×6 k-mesh, 14×14×14 k-mesh for the density of states): 1.7 min on 16 vCPUs (Intel Xeon)."]}}